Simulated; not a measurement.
{"formula": "Y2Si4CN6", "space_group": "P2_1/c", "property": "dielectric response", "method": {"name": "r²SCAN perturbation theory, at 0 K", "program": "dft", "known_error": "In our tests against measurements, in r²SCAN, electronic permittivities of main-group and closed-shell compounds were typically 4% too high (65 crystals), and static ones under 20 were 4% off (85, mostly measured at room temperature)."}, "notes": ["The indices and the reflectance, at normal incidence, hold well below the gap and above the vibrations, and the polarisability is by Clausius and Mossotti's relation. A single permittivity is a mean over directions, and the single index and the reflectance follow from the mean electronic permittivity. The principal indices are listed lowest first, and the birefringence is their spread.", "Tensors have x along a and y in the plane of a and b, and a Born tensor is that of the atom at its site's listed position, with a row for each direction of the field. An element's sites are numbered in the structure's order.", "The listed frequencies are harmonic, at Γ and transverse, with each degenerate set given once. Stability away from Γ wasn't calculated.", "The remaining notes are on the crystal's structure and ground state.", "The gap in r²SCAN is typically 20 to 30% too narrow, by our tests."], "caution": "Some of these results are doubtful; see the notes after them.", "values": {"static_permittivity": 16.5, "electronic_permittivity": 5.23, "ionic_permittivity": 11.2, "refractive_index": 2.29, "principal_refractive_indices": [2.264, 2.294, 2.304], "birefringence": 0.04, "reflectance_below_the_gap": 0.153, "electronic_polarisability_Å3_per_formula_unit": 21.2, "static_permittivity_tensor": [[16.1, 0, 1.4], [0, 18.4, 0], [1.4, 0, 14.9]], "electronic_permittivity_tensor": [[5.31, 0, -0.01], [0, 5.12, 0], [-0.01, 0, 5.26]], "born_charges_e": [{"site": "Y1", "mean": 3.85, "tensor": [[3.87, 0.27, -0.23], [0.3, 3.8, 0.17], [-0.16, 0.18, 3.89]]}, {"site": "Y2", "mean": 3.82, "tensor": [[4.05, -0.32, 0.16], [-0.29, 3.5, -0.37], [0.18, -0.26, 3.89]]}, {"site": "Si1", "mean": 3.13, "tensor": [[3.21, -0.07, -0.01], [-0.21, 2.88, -0.04], [0, -0.08, 3.31]]}, {"site": "Si2", "mean": 2.99, "tensor": [[3.15, -0.11, 0.06], [-0.05, 2.61, 0.1], [0.03, 0.01, 3.22]]}, {"site": "Si3", "mean": 3.08, "tensor": [[3.33, 0.11, 0.03], [0.14, 2.73, -0.24], [-0.07, -0.13, 3.19]]}, {"site": "Si4", "mean": 3.12, "tensor": [[2.95, 0.05, -0.04], [0.05, 3.58, -0.07], [0.02, -0.05, 2.81]]}, {"site": "C", "mean": -2.54, "tensor": [[-2.47, 0.03, -0.04], [0.05, -2.67, -0.02], [-0.1, 0.03, -2.47]]}, {"site": "N1", "mean": -2.91, "tensor": [[-3.2, 0.15, -0.18], [-0.01, -2.33, -0.41], [-0.21, -0.26, -3.2]]}, {"site": "N2", "mean": -2.86, "tensor": [[-3.34, -0.09, 0.17], [0.05, -2.35, 0.27], [0.16, 0.23, -2.9]]}, {"site": "N3", "mean": -2.97, "tensor": [[-2.82, 0.03, -0.22], [-0.16, -3.32, 0.09], [-0.29, 0.13, -2.78]]}, {"site": "N4", "mean": -2.87, "tensor": [[-3.15, 0.21, 0.07], [0.01, -3.04, 0.05], [0.17, 0.06, -2.44]]}, {"site": "N5", "mean": -2.94, "tensor": [[-2.64, -0.06, 0.11], [-0.09, -3.1, 0.03], [0.13, 0.1, -3.07]]}, {"site": "N6", "mean": -2.9, "tensor": [[-2.94, 0.46, 0.13], [0.5, -2.29, -0.31], [0.14, -0.25, -3.46]]}], "infrared_active_frequencies_cm-1": [84, 98, 110, 126, 132, 152, 155, 168, 175, 199, 212, 218, 227, 239, 257, 261, 273, 278, 296, 308, 319, 334, 346, 358, 368, 376, 391, 404, 405, 414, 418, 423, 434, 450, 460, 464, 490, 495, 522, 526, 547, 556, 565, 588, 653, 677, 685, 691, 699, 704, 705, 712, 728, 730, 732, 756, 761, 771, 777, 790, 819, 838, 848, 862, 870, 882, 884, 891, 897, 913, 914, 919, 955, 968, 1019], "permittivity_that_each_adds": [1.49, 1.75, 0.44, 0.01, 0.05, 0.57, 0.3, 0.46, 0.06, 1.03, 0.32, 0.28, 0.16, 0.01, 0.04, 0.05, 0.0, 0.01, 0.02, 0.01, 0.01, 0.0, 0.06, 0.18, 0.03, 0.1, 0.14, 0.37, 0.16, 0.04, 0.17, 0.14, 0.03, 0.09, 0.01, 0.07, 0.01, 0.08, 0.04, 0.01, 0.0, 0.0, 0.04, 0.02, 0.02, 0.06, 0.01, 0.03, 0.02, 0.26, 0.04, 0.01, 0.09, 0.17, 0.01, 0.0, 0.15, 0.0, 0.5, 0.39, 0.01, 0.09, 0.0, 0.13, 0.03, 0.09, 0.0, 0.06, 0.03, 0.04, 0.02, 0.0, 0.05, 0.03, 0.02], "other_optical_frequencies_cm-1": [72, 75, 88, 112, 114, 129, 149, 149, 154, 170, 182, 188, 206, 213, 222, 223, 234, 235, 257, 269, 279, 291, 304, 330, 333, 349, 354, 365, 377, 378, 395, 398, 414, 416, 433, 444, 447, 462, 473, 489, 526, 535, 542, 542, 548, 580, 585, 613, 676, 688, 697, 704, 728, 729, 731, 736, 742, 744, 766, 775, 777, 791, 793, 827, 830, 848, 851, 864, 869, 886, 898, 910, 914, 915, 920, 940, 963, 1013], "highest_polar_longitudinal_frequency_cm-1": 1035}, "structure": {"cell": {"a": 5.921, "b": 9.922, "c": 11.882, "beta": 119.63}, "sites": [["Y", "4e", 0.1562, 0.0875, 0.4185], ["Y", "4e", 0.1703, 0.066, 0.9053], ["Si", "4e", 0.1772, 0.2276, 0.659], ["Si", "4e", 0.2993, 0.706, 0.8238], ["Si", "4e", 0.3362, 0.7119, 0.5792], ["Si", "4e", 0.495, 0.5205, 0.2496], ["C", "4e", 0.4762, 0.7085, 0.2466], ["N", "4e", 0.0037, 0.2097, 0.0018], ["N", "4e", 0.0184, 0.2378, 0.2455], ["N", "4e", 0.2015, 0.054, 0.6371], ["N", "4e", 0.2603, 0.5361, 0.7788], ["N", "4e", 0.4405, 0.5441, 0.6016], ["N", "4e", 0.4614, 0.7155, 0.9901]], "relaxed_in": "r²SCAN", "starting_structure": "a calculated one from the Materials Project"}, "ground_state": {"method": "r²SCAN", "program": "dft", "energy_above_hull_meV_per_atom": 0, "magnetic_order": "none"}, "notes_on_the_results": {"notes": ["The k-mesh may be coarse for the vibrations. It wasn't refined further, since a small error in their forces would change the static permittivity by under 4%.", "Of the 11.2 that the ions add to the mean permittivity, 1.75 comes from the vibration at 98 cm⁻¹ (kinetic energy 63% Y, 25% N and 11% Si), 1.49 from that at 84 cm⁻¹ (78% Y and 17% N) and 1.03 from that at 199 cm⁻¹ (50% Y, 24% N and 23% Si). The polar vibrations' mean frequency, weighted by what each adds and taken over inverse squares, is 143 cm⁻¹.", "The lowest optical vibration's kinetic energy is 44% Y, 38% N and 16% Si, and the highest one's 76% N and 23% Si.", "The structure's symmetry forbids piezoelectricity."]}, "run_times": {"this_property": ["r²SCAN DFPT Γ-point phonons, permittivity and Born charges with their ground state (52 atoms, 16 k-points, further k-points of its own for the field's response): 3.5 min on 16 vCPUs (AMD EPYC)."]}}